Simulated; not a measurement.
{"material": "amorphous SiO₂/largely crystalline HfO₂ with an oxide layer of 75% Ti and 25% Sn", "family": "dipole layers between amorphous silica and largely crystalline hafnia", "design": {"dopant": "Sn", "codopant": "Ti", "share": 75}, "added_cations_1e14_per_cm2": {"Sn": 1.81, "Ti": 5.44}, "method": "Learned potentials made this structure. NEP89 quenched the two films, and PET-MAD relaxed them, and then, with every mass set to 25 u, melted the middle of the stack at 5000 K, held it at 3200 K for 4.5 ps, cooled it to 1400 K in 9 ps and then to 100 K, and relaxed it. r²SCAN at 500 eV (PAW, Γ point, dipole correction) then relaxed it for up to 12 steps, towards 0.12 eV/Å. Atoms tagged 0 stayed where the potentials put them, and those tagged 2 moved as one body. The undoped stacks' and crystalline oxides' values were calculated beforehand in the DFT code, with the same PAW files. A threshold shift is the vacuum step of a blank, which is the same stack with a layer of HfO₂, less this stack's.", "check_against_measurements": "This method missed its check: for six elements, differences between mean shifts were 0.32 V off, where 0.25 was allowed and predicting no change gives 0.44. That supports a large change's direction, and not its size. The other quantities are unchecked. No measured shift was compared for Sn. Measured with Ti alone, in other stacks: about +0.25 V for 1 nm of its oxide (Maeng et al., Applied Physics Letters 96, 082905, 2010).", "limits": "There is no silicon channel, gate metal or fixed charge, and the layer was put at the interface by hand. The potentials have no explicit long-range electrostatics. PET-MAD's energies favour large dipoles more than r²SCAN's do, so it probably exaggerates differences between layers. The slab's free faces can set its gap. The melt's height is fixed by an assumed volume for each oxide, which the added thickness mostly repeats.", "note": "This is one small glass. Its step scatters from glass to glass by 0.6 to 1.2 V, depending on the layer, so only the mean of many is a prediction. A state's shares are as the DFT code divides it among the atoms, and another division would give other shares.", "zero_of_the_shifts": "The blank only adds HfO₂ to HfO₂, which should shift nothing, yet its vacuum step lies 0.26 ± 0.05 V from that of the stack with no layer, for an unknown cause. So the zero of these shifts is unsure by about that much, and those from the blank were mostly more negative than the measured ones. This layer's mean shift is negative from the blank and positive from the stack with no layer, so the calculation doesn't show which way it moves a threshold.", "threshold_shift_of_all_cells_V": {"mean": -0.15, "standard_error": 0.065, "cells": 123, "mean_from_the_stack_with_no_layer": 0.126}, "r2SCAN": {"vacuum_step_hafnia_less_silica_eV": -1.681, "slab_gap_eV": 3.386, "highest_filled_state_shares": {"Si": 0.0, "O": 0.94, "Hf": 0.03, "Ti": 0.01, "Sn": 0.01}, "lowest_empty_state_shares": {"Si": 0.01, "O": 0.31, "Hf": 0.03, "Ti": 0.48, "Sn": 0.17}, "threshold_shift_V": -0.34, "largest_force_left_eV_per_angstrom": 0.101, "dopants": {"Sn": {"effective_coordination_number": 4.88, "oxygen_bond_angstrom": 2.015, "share_of_its_oxygens_on_Si": 0.2, "share_of_its_oxygens_on_Hf": 0.8}, "Ti": {"effective_coordination_number": 4.34, "oxygen_bond_angstrom": 1.871, "share_of_its_oxygens_on_Si": 0.33, "share_of_its_oxygens_on_Hf": 0.54}}, "Si_O_Si_bridges": 40, "oxygens_on_one_Si": 16, "O_O_bonds": 0}, "structure_from_the_learned_potentials": {"cell_angstrom": [10.5, 10.5, 29.0], "elements": "Si O O Si O O Si O O O O O O O O O O O Si Si O Si O O O O Si Si O O Si O O Si Si O Si O Si Si O O O O Si Si O O O O O O O Si Si O O O Si Si Si O O Si O O O Si O O O Si O Hf Hf O Hf O O O Hf O O Hf O O O O O O Hf Hf Hf O O O O Hf O Hf Hf O O Hf Hf O O Hf O Hf Hf O Hf O Hf O Hf O O O O O Hf O O Hf O O O Hf O O O O O O O O O O O Hf O Hf Ti O Ti O O O Ti Ti O O O Sn O O O O Ti O O Sn O Ti O O", "tags": "110110010111001001101111011001000100010100000111100100100011011010001010111222122112212221121211222211121221122221121111221122121121211221221112111111111111111111111111", "positions_angstrom": [[5.145, 9.124, 10.919], [3.65, 6.504, 9.939], [6.627, 9.704, 5.428], [9.864, 10.001, 13.454], [8.356, 4.17, 12.819], [6.718, 4.893, 7.621], [4.509, 2.993, 8.335], [5.882, 2.925, 9.174], [7.6, 8.615, 7.719], [1.473, 1.872, 10.543], [4.392, 5.814, 12.674], [5.724, 10.321, 11.851], [5.556, 5.339, 5.284], [1.045, 4.351, 5.945], [4.117, 9.773, 9.861], [8.348, 3.036, 8.285], [1.243, 9.675, 5.558], [7.608, 4.569, 10.252], [0.881, 6.07, 10.992], [0.204, 8.68, 6.335], [8.308, 3.703, 16.379], [8.263, 2.119, 15.762], [6.86, 2.25, 15.012], [0.85, 7.167, 9.812], [4.457, 6.346, 7.404], [8.313, 10.273, 13.07], [3.604, 6.709, 11.572], [7.862, 9.688, 6.504], [9.864, 2.401, 6.248], [1.317, 4.62, 10.4], [4.021, 10.445, 8.444], [7.293, 3.114, 5.836], [2.915, 6.08, 5.311], [0.725, 3.184, 9.926], [3.371, 5.82, 8.466], [4.822, 3.277, 6.755], [7.117, 3.914, 8.865], [9.97, 6.041, 11.758], [1.555, 5.878, 6.2], [4.364, 5.679, 14.31], [3.652, 4.265, 8.884], [3.831, 10.454, 5.324], [1.917, 5.953, 7.782], [3.85, 1.557, 8.534], [6.113, 4.17, 6.283], [1.308, 0.454, 11.322], [6.349, 8.33, 10.125], [8.047, 6.485, 14.216], [10.214, 8.43, 13.268], [1.891, 1.73, 6.177], [5.171, 9.845, 7.462], [0.9, 9.766, 10.303], [8.015, 0.734, 6.993], [0.844, 2.901, 6.681], [8.37, 3.586, 11.33], [9.223, 9.119, 5.826], [2.683, 10.059, 7.609], [0.941, 3.118, 8.295], [0.152, 8.57, 9.5], [7.67, 8.908, 9.348], [2.395, 0.167, 6.122], [2.047, 6.581, 12.004], [7.752, 10.448, 9.916], [8.362, 2.306, 6.814], [9.086, 8.314, 9.867], [4.749, 7.971, 5.405], [0.517, 7.113, 5.943], [4.431, 6.442, 5.79], [9.763, 3.149, 10.63], [0.293, 8.938, 7.942], [2.712, 0.154, 12.12], [5.069, 9.499, 5.863], [4.622, 2.418, 13.9], [6.187, 1.939, 19.385], [9.062, 0.666, 18.633], [3.701, 9.156, 21.896], [4.818, 7.408, 22.185], [6.183, 0.405, 23.658], [4.021, 0.601, 15.602], [3.699, 5.661, 21.897], [4.816, 0.406, 22.183], [8.074, 5.401, 18.607], [4.958, 5.892, 18.022], [7.482, 9.15, 23.286], [3.701, 2.159, 21.895], [10.194, 7.493, 20.075], [8.951, 5.654, 21.897], [6.227, 2.151, 21.699], [8.626, 0.4, 23.708], [0.107, 5.74, 18.244], [9.159, 7.242, 18.317], [2.233, 9.155, 23.29], [0.655, 1.925, 15.78], [3.377, 3.908, 23.709], [4.426, 3.625, 16.597], [5.306, 3.879, 19.674], [8.626, 3.899, 23.707], [4.816, 3.909, 22.183], [8.631, 7.402, 23.714], [7.478, 2.15, 23.284], [3.444, 0.308, 17.721], [7.294, 7.761, 18.938], [2.288, 0.285, 19.495], [2.23, 2.157, 23.285], [3.656, 7.308, 17.092], [0.934, 3.907, 23.659], [8.952, 9.15, 21.896], [1.196, 9.059, 19.613], [5.706, 4.806, 14.596], [10.07, 7.402, 22.188], [10.066, 3.902, 22.184], [0.981, 9.145, 21.706], [7.481, 5.651, 23.286], [0.06, 2.071, 18.068], [5.904, 9.14, 19.515], [3.382, 7.409, 23.716], [1.424, 2.217, 19.616], [8.075, 2.543, 18.941], [2.921, 4.987, 14.703], [4.916, 0.416, 20.047], [6.229, 9.148, 21.702], [6.189, 7.402, 23.659], [7.608, 4.625, 14.549], [1.659, 0.348, 16.626], [6.184, 3.905, 23.657], [2.23, 5.657, 23.289], [9.617, 7.638, 16.45], [0.977, 2.15, 21.701], [0.151, 5.635, 14.482], [9.532, 3.972, 18.132], [6.228, 5.652, 21.701], [2.261, 8.805, 17.787], [0.979, 5.651, 21.703], [10.396, 3.841, 20.025], [1.781, 2.188, 14.279], [3.376, 0.408, 23.708], [8.95, 2.15, 21.893], [4.723, 9.052, 17.864], [0.939, 7.402, 23.664], [0.935, 0.407, 23.658], [10.377, 0.474, 20.154], [6.273, 5.86, 19.479], [5.083, 7.394, 20.158], [10.066, 0.401, 22.184], [7.406, 0.479, 11.636], [2.96, 2.332, 18.229], [9.669, 6.701, 13.446], [4.271, 8.156, 11.837], [2.421, 4.179, 19.728], [7.36, 0.096, 19.438], [1.489, 5.416, 15.696], [3.755, 4.192, 18.165], [1.857, 7.333, 15.838], [4.462, 6.982, 15.307], [2.218, 7.219, 19.784], [3.262, 1.076, 13.737], [10.135, 9.342, 18.214], [9.477, 2.187, 14.727], [0.148, 0.501, 12.442], [10.424, 10.274, 14.973], [1.316, 5.699, 19.73], [0.629, 3.88, 16.478], [5.399, 1.437, 17.605], [0.663, 8.94, 16.344], [8.462, 0.878, 16.734], [5.113, 2.224, 15.665], [2.61, 5.518, 17.478], [7.477, 2.234, 11.508]]}, "structure_after_r2SCAN": {"cell_angstrom": [10.5, 10.5, 29.0], "elements": "Si O O Si O O Si O O O O O O O O O O O Si Si O Si O O O O Si Si O O Si O O Si Si O Si O Si Si O O O O Si Si O O O O O O O Si Si O O O Si Si Si O O Si O O O Si O O O Si O Hf Hf O Hf O O O Hf O O Hf O O O O O O Hf Hf Hf O O O O Hf O Hf Hf O O Hf Hf O O Hf O Hf Hf O Hf O Hf O Hf O O O O O Hf O O Hf O O O Hf O O O O O O O O O O O Hf O Hf Ti O Ti O O O Ti Ti O O O Sn O O O O Ti O O Sn O Ti O O", "tags": "110110010111001001101111011001000100010100000111100100100011011010001010111222122112212221121211222211121221122221121111221122121121211221221112111111111111111111111111", "positions_angstrom": [[5.145, 9.119, 10.923], [3.638, 6.559, 9.892], [6.627, 9.704, 5.428], [9.883, 10.025, 13.322], [8.482, 4.166, 12.754], [6.718, 4.893, 7.621], [4.509, 2.993, 8.335], [5.879, 2.937, 9.18], [7.6, 8.615, 7.719], [1.548, 1.855, 10.502], [4.441, 5.738, 12.483], [5.689, 10.334, 11.865], [5.556, 5.339, 5.284], [1.045, 4.351, 5.945], [4.13, 9.765, 9.854], [8.348, 3.036, 8.285], [1.243, 9.675, 5.558], [7.645, 4.573, 10.236], [0.889, 6.054, 10.97], [0.204, 8.68, 6.335], [8.468, 3.634, 16.168], [8.447, 2.076, 15.489], [7.052, 2.244, 14.728], [0.818, 7.124, 9.77], [4.457, 6.346, 7.404], [8.305, 10.281, 13.059], [3.603, 6.72, 11.514], [7.862, 9.688, 6.504], [9.864, 2.401, 6.248], [1.347, 4.601, 10.416], [4.021, 10.445, 8.444], [7.293, 3.114, 5.836], [2.915, 6.08, 5.311], [0.771, 3.166, 9.918], [3.371, 5.82, 8.466], [4.822, 3.277, 6.755], [7.117, 3.914, 8.865], [9.972, 6.038, 11.718], [1.555, 5.878, 6.2], [4.458, 5.606, 14.11], [3.652, 4.265, 8.884], [3.831, 10.454, 5.324], [1.917, 5.953, 7.782], [3.85, 1.557, 8.534], [6.113, 4.17, 6.283], [1.315, 0.43, 11.245], [6.355, 8.321, 10.144], [8.074, 6.49, 14.137], [10.238, 8.464, 13.099], [1.891, 1.73, 6.177], [5.171, 9.845, 7.462], [0.944, 9.727, 10.245], [8.015, 0.734, 6.993], [0.844, 2.901, 6.681], [8.421, 3.569, 11.276], [9.223, 9.119, 5.826], [2.683, 10.059, 7.609], [0.941, 3.118, 8.295], [0.15, 8.545, 9.485], [7.662, 8.912, 9.348], [2.395, 0.167, 6.122], [2.053, 6.603, 11.967], [7.701, 10.456, 9.908], [8.362, 2.306, 6.814], [9.084, 8.343, 9.874], [4.749, 7.971, 5.405], [0.517, 7.113, 5.943], [4.431, 6.442, 5.79], [9.8, 3.101, 10.587], [0.293, 8.938, 7.942], [2.663, 0.01, 12.072], [5.069, 9.499, 5.863], [4.796, 2.358, 13.636], [6.405, 1.918, 19.106], [9.258, 0.64, 18.353], [3.914, 9.14, 21.599], [5.031, 7.392, 21.888], [6.396, 0.389, 23.36], [4.247, 0.551, 15.357], [3.912, 5.646, 21.6], [5.029, 0.391, 21.886], [8.288, 5.388, 18.327], [5.162, 5.874, 17.742], [7.695, 9.134, 22.989], [3.914, 2.143, 21.598], [10.381, 7.495, 19.772], [9.164, 5.638, 21.6], [6.44, 2.135, 21.402], [8.839, 0.385, 23.411], [0.314, 5.74, 17.923], [9.353, 7.233, 18.016], [2.446, 9.139, 22.993], [0.846, 1.881, 15.53], [3.59, 3.893, 23.412], [4.628, 3.597, 16.359], [5.52, 3.861, 19.388], [8.839, 3.883, 23.41], [5.029, 3.894, 21.886], [8.844, 7.387, 23.417], [7.691, 2.134, 22.986], [3.678, 0.284, 17.462], [7.483, 7.732, 18.619], [2.499, 0.269, 19.224], [2.444, 2.141, 22.988], [3.846, 7.291, 16.85], [1.148, 3.891, 23.362], [9.166, 9.134, 21.599], [1.395, 9.052, 19.334], [5.783, 4.71, 14.379], [10.283, 7.386, 21.891], [10.279, 3.886, 21.887], [1.195, 9.13, 21.409], [7.694, 5.636, 22.989], [0.266, 2.026, 17.789], [6.121, 9.116, 19.225], [3.595, 7.393, 23.419], [1.632, 2.182, 19.33], [8.297, 2.513, 18.689], [3.02, 4.93, 14.526], [5.117, 0.399, 19.74], [6.442, 9.133, 21.405], [6.402, 7.387, 23.362], [7.688, 4.616, 14.432], [1.892, 0.306, 16.35], [6.398, 3.89, 23.36], [2.443, 5.642, 22.992], [9.8, 7.662, 16.151], [1.19, 2.135, 21.404], [0.226, 5.641, 14.359], [9.728, 3.947, 17.864], [6.442, 5.636, 21.404], [2.468, 8.786, 17.54], [1.192, 5.635, 21.406], [10.614, 3.835, 19.728], [1.988, 2.158, 14.052], [3.59, 0.392, 23.41], [9.163, 2.134, 21.596], [4.933, 9.03, 17.585], [1.152, 7.386, 23.367], [1.148, 0.391, 23.361], [10.588, 0.45, 19.862], [6.48, 5.852, 19.187], [5.288, 7.38, 19.862], [10.28, 0.385, 21.887], [7.386, 0.496, 11.631], [3.156, 2.31, 17.948], [9.703, 6.739, 13.39], [4.275, 8.15, 11.844], [2.638, 4.151, 19.466], [7.566, 0.08, 19.177], [1.605, 5.407, 15.52], [3.964, 4.173, 17.92], [2.04, 7.328, 15.6], [4.607, 6.926, 15.065], [2.416, 7.197, 19.508], [3.446, 1.004, 13.528], [10.346, 9.33, 17.926], [9.674, 2.16, 14.483], [0.073, 0.534, 12.26], [10.584, 10.289, 14.786], [1.528, 5.672, 19.417], [0.785, 3.842, 16.246], [5.616, 1.414, 17.321], [0.874, 8.937, 16.086], [8.62, 0.836, 16.466], [5.312, 2.21, 15.402], [2.798, 5.505, 17.257], [7.49, 2.246, 11.472]]}, "run_times": ["melt and quench of 2 cells with the learned potential PET-MAD, 64 runs (168 atoms): 2,200 to 5,316 s each on 4 vCPUs (AMD EPYC, Intel Xeon).", "r²SCAN relaxation, 128 runs (168 atoms): 105 to 1,274 s each on 16 vCPUs (AMD EPYC, Intel Xeon).", "HSE06 single point, 4 runs (168 atoms): 670 to 1,073 s each on 16 vCPUs (AMD EPYC, Intel Xeon)."]}